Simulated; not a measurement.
{"formula": "LaCrZr2N4", "space_group": "Cmcm", "property": "Bader charges", "method": {"name": "r²SCAN, with Bader's analysis of the density", "program": "our DFT code", "known_error": "In our tests on over 100 crystals, our DFT code's and VASP's mean charges of an element differed by 0.01 e in the median, and by about 0.3 e at most, in perchlorates, where our DFT code's match a calculation with all the electrons."}, "notes": ["Sites are numbered by element in the order of the structure's list, and are given only where an element's atoms differ by 0.05 e or more.", "A Bader charge is not an oxidation state: in a salt it's usually smaller, and in an alloy it also counts how the atoms share the space.", "Our own script averages the atoms' charges, and gives any maximum of the density on a bond between two like atoms of a non-metal or metalloid to those atoms.", "Electrons between the atoms, as in an electride, count as an atom's unless the density has a maximum there.", "The remaining notes are on the crystal's structure and ground state.", "r²SCAN can give a metal moments that are too large, or that the real one lacks, and can choose the wrong order.", "r²SCAN puts the magnetic metals Cr, Fe and Co too low in energy beside many of their compounds, so this crystal's energy above the hull may be too high."], "structure": {"cell": {"a": 3.302, "b": 11.336, "c": 11.177}, "sites": [["La", "4c", 0, 0.0969, 0.25], ["Cr", "4c", 0, 0.8327, 0.25], ["Zr", "8f", 0, 0.3697, 0.0448], ["N", "4a", 0, 0, 0], ["N", "4c", 0, 0.4268, 0.25], ["N", "8f", 0, 0.2673, 0.615]], "relaxed_in": "r²SCAN", "starting_structure": "a calculated one from the Alexandria database"}, "values": {"mean_charges_e": {"La": 1.72, "Cr": 1.24, "Zr": 2.08, "N": -1.78}, "charges_of_unlike_sites_e": {"N1": -1.86, "N2": -1.73, "N3": -1.77}, "mean_basin_volumes_Å3": {"La": 18.5, "Cr": 9.1, "Zr": 11.7, "N": 13.4}}, "ground_state": {"method": "r²SCAN", "program": "our DFT code", "energy_above_hull_meV_per_atom": 64, "magnetic_order": "antiferromagnetic"}, "run_times": {"this_property": ["Our DFT code, r²SCAN single point with Bader charges (32 atoms, 264 k-points, spin-polarised): 2.3 min on 16 vCPUs (AMD EPYC)."]}}